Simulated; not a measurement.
{"material": "amorphous SiO₂/largely crystalline HfO₂ with an oxide layer of 50% V and 50% Zr", "family": "dipole layers between amorphous silica and largely crystalline hafnia", "design": {"dopant": "V", "codopant": "Zr", "share": 50}, "added_cations_1e14_per_cm2": {"V": 3.63, "Zr": 3.63}, "method": "Learned potentials made this structure. NEP89 quenched the two films, and PET-MAD relaxed them, and then, with every mass set to 25 u, melted the middle of the stack at 5000 K, held it at 3200 K for 4.5 ps, cooled it to 1400 K in 9 ps and then to 100 K, and relaxed it. r²SCAN at 500 eV (PAW, Γ point, dipole correction) then relaxed it for up to 12 steps, towards 0.12 eV/Å. Atoms tagged 0 stayed where the potentials put them, and those tagged 2 moved as one body. The undoped stacks' and crystalline oxides' values were calculated beforehand in the DFT code, with the same PAW files. A threshold shift is the vacuum step of a blank, which is the same stack with a layer of HfO₂, less this stack's.", "check_against_measurements": "This method missed its check: for six elements, differences between mean shifts were 0.32 V off, where 0.25 was allowed and predicting no change gives 0.44. That supports a large change's direction, and not its size. The other quantities are unchecked. No measured shift was compared for V. No measured shift was compared for Zr.", "limits": "There is no silicon channel, gate metal or fixed charge, and the layer was put at the interface by hand. The potentials have no explicit long-range electrostatics. PET-MAD's energies favour large dipoles more than r²SCAN's do, so it probably exaggerates differences between layers. The slab's free faces can set its gap. The melt's height is fixed by an assumed volume for each oxide, which the added thickness mostly repeats.", "note": "This is one small glass. Its step scatters from glass to glass by 0.6 to 1.2 V, depending on the layer, so only the mean of many is a prediction. A state's shares are as the DFT code divides it among the atoms, and another division would give other shares.", "zero_of_the_shifts": "The blank only adds HfO₂ to HfO₂, which should shift nothing, yet its vacuum step lies 0.26 ± 0.05 V from that of the stack with no layer, for an unknown cause. So the zero of these shifts is unsure by about that much, and those from the blank were mostly more negative than the measured ones. This layer's mean shift is negative from the blank and positive from the stack with no layer, so the calculation doesn't show which way it moves a threshold.", "threshold_shift_of_all_cells_V": {"mean": -0.211, "standard_error": 0.069, "cells": 127, "mean_from_the_stack_with_no_layer": 0.052}, "r2SCAN": {"vacuum_step_hafnia_less_silica_eV": -1.117, "slab_gap_eV": 2.026, "highest_filled_state_shares": {"O": 0.94, "Si": 0.0, "Hf": 0.04, "V": 0.0, "Zr": 0.01}, "lowest_empty_state_shares": {"O": 0.26, "Si": 0.02, "Hf": 0.0, "V": 0.71, "Zr": 0.0}, "threshold_shift_V": -0.252, "largest_force_left_eV_per_angstrom": 0.045, "dopants": {"V": {"effective_coordination_number": 3.78, "oxygen_bond_angstrom": 1.728, "share_of_its_oxygens_on_Si": 0.38, "share_of_its_oxygens_on_Hf": 0.25}, "Zr": {"effective_coordination_number": 5.31, "oxygen_bond_angstrom": 2.076, "share_of_its_oxygens_on_Si": 0.17, "share_of_its_oxygens_on_Hf": 0.65}}, "Si_O_Si_bridges": 42, "oxygens_on_one_Si": 12, "O_O_bonds": 0}, "structure_from_the_learned_potentials": {"cell_angstrom": [10.5, 10.5, 30.0], "elements": "O O Si O O O O Si Si O O Si O O O Si O O Si Si Si O O Si O O O Si O O Si Si O O O O O Si Si O O O Si Si O O Si O O Si O O O O O O O O O Si O Si Si O O O O Si Si O O Si Hf O O O Hf Hf O O O Hf O Hf O Hf Hf O O Hf Hf O O O O Hf O O O O Hf Hf O Hf Hf O O O O O O O O O Hf Hf Hf Hf O O O O O Hf O O Hf O O O O Hf O O O Hf Hf O O O Hf O O O O O O V O Zr O O Zr V O O O O O O O O Zr O O O Zr V O V", "tags": "10001011101011000110110111110011001110110101000100010101111001010000100011221212111121222222212221121212211211221112122212211111111212221122122111111111111111111111111111", "positions_angstrom": [[10.362, 3.391, 10.381], [0.514, 7.755, 8.251], [7.578, 5.099, 6.29], [5.448, 2.96, 7.644], [10.497, 8.765, 13.391], [6.96, 9.418, 6.073], [1.862, 7.622, 14.755], [9.432, 4.637, 10.948], [2.736, 0.474, 9.734], [1.35, 4.02, 5.706], [2.768, 9.425, 13.176], [0.034, 3.964, 6.69], [1.311, 1.151, 10.156], [5.474, 10.186, 12.674], [3.249, 5.728, 5.936], [6.077, 6.374, 8.544], [7.47, 6.648, 5.716], [9.883, 5.942, 10.058], [0.928, 2.39, 11.116], [3.808, 7.034, 6.7], [6.433, 3.514, 10.635], [7.806, 4.424, 10.988], [5.039, 7.69, 5.871], [9.024, 8.815, 14.168], [3.463, 5.177, 11.871], [0.111, 2.015, 12.522], [7.26, 2.372, 9.833], [5.65, 7.085, 11.374], [6.71, 7.757, 7.977], [0.316, 5.029, 7.881], [7.814, 0.889, 9.479], [3.865, 10.486, 12.576], [4.504, 6.445, 8.074], [2.979, 3.756, 7.777], [7.98, 9.598, 13.202], [3.559, 10.48, 10.998], [9.9, 4.657, 12.564], [4.164, 3.02, 8.601], [2.177, 7.85, 16.296], [9.218, 9.696, 15.517], [4.05, 3.232, 5.453], [1.982, 6.172, 9.757], [5.555, 2.891, 6.038], [1.566, 8.328, 13.335], [9.461, 0.794, 8.884], [3.743, 1.508, 9.009], [9.966, 0.881, 7.354], [7.66, 0.134, 10.891], [0.534, 10.145, 7.042], [2.902, 4.169, 6.186], [2.411, 9.718, 8.781], [6.134, 6.162, 10.124], [6.595, 4.036, 5.526], [5.631, 3.248, 12.065], [0.008, 2.388, 7.078], [8.338, 7.36, 14.477], [6.587, 8.375, 11.231], [4.087, 7.451, 11.049], [1.712, 7.227, 12.145], [0.559, 6.25, 8.892], [9.084, 4.483, 6.124], [6.906, 9.738, 12.021], [1.488, 8.949, 7.696], [4.966, 3.786, 9.826], [8.576, 0.774, 6.544], [6.12, 1.372, 5.863], [6.996, 5.216, 7.825], [7.029, 0.372, 6.799], [2.768, 6.496, 11.162], [2.605, 8.134, 6.81], [6.599, 0.377, 8.423], [6.583, 7.89, 6.352], [1.461, 2.12, 18.588], [3.2, 7.418, 19.064], [6.536, 5.577, 24.539], [1.617, 0.329, 22.733], [4.469, 3.86, 20.295], [2.728, 9.076, 23.015], [7.259, 2.363, 16.949], [9.394, 3.827, 22.534], [5.663, 5.542, 20.705], [4.26, 6.36, 17.397], [8.25, 9.073, 20.861], [9.814, 3.8, 20.465], [4.094, 2.079, 24.503], [1.744, 9.002, 19.291], [0.142, 0.326, 24.12], [4.147, 0.33, 22.539], [9.343, 2.079, 24.494], [2.731, 2.079, 23.024], [7.978, 5.576, 23.011], [9.341, 5.582, 24.49], [6.538, 9.072, 24.539], [3.066, 2.11, 20.328], [1.285, 2.077, 24.547], [5.393, 0.323, 24.124], [4.145, 3.826, 22.54], [6.135, 9.185, 17.098], [1.245, 8.915, 17.058], [6.864, 3.824, 22.732], [4.565, 7.263, 20.511], [5.392, 7.324, 24.117], [0.292, 2.021, 20.464], [5.392, 3.825, 24.125], [7.98, 2.076, 23.017], [8.289, 5.602, 20.879], [5.57, 9.049, 20.358], [1.615, 3.827, 22.734], [5.596, 2.071, 20.617], [0.282, 9.1, 20.745], [9.392, 7.326, 22.528], [6.864, 0.325, 22.73], [5.948, 3.832, 18.85], [0.806, 3.975, 18.897], [0.108, 0.103, 16.579], [0.14, 3.827, 24.122], [9.647, 0.317, 20.417], [2.728, 5.578, 23.017], [1.284, 5.579, 24.541], [9.396, 0.33, 22.532], [6.857, 3.999, 14.639], [4.142, 7.324, 22.533], [6.537, 2.073, 24.543], [7.074, 2.105, 19.129], [8.264, 1.988, 20.864], [0.623, 0.137, 18.773], [4.35, 0.42, 20.307], [5.641, 0.532, 18.634], [3.023, 9.212, 20.915], [0.298, 5.59, 20.75], [3.318, 10.283, 18.554], [0.139, 7.326, 24.114], [2.37, 2.991, 11.543], [1.611, 7.327, 22.722], [4.094, 9.075, 24.49], [7.978, 9.076, 23.009], [7.187, 5.461, 19.185], [1.436, 0.619, 15.242], [6.862, 7.326, 22.722], [1.286, 9.074, 24.539], [9.646, 7.337, 20.459], [9.344, 9.077, 24.485], [4.093, 5.579, 24.495], [1.312, 3.474, 14.464], [5.931, 6.403, 12.807], [3.809, 3.762, 14.049], [2.794, 2.402, 17.124], [4.662, 10.021, 17.219], [3.729, 8.366, 16.616], [2.811, 1.991, 15.215], [9.26, 3.044, 14.927], [7.819, 5.084, 16.756], [6.794, 6.058, 14.558], [3.873, 3.554, 12.437], [8.264, 7.334, 18.917], [3.623, 4.793, 18.581], [4.41, 0.534, 15.953], [5.321, 6.199, 15.777], [0.594, 7.334, 19.001], [10.498, 1.945, 17.234], [8.284, 0.247, 18.856], [5.739, 6.963, 18.652], [1.778, 5.695, 19.234], [8.446, 3.783, 19.032], [3.623, 1.422, 13.279], [2.217, 6.358, 16.964], [7.098, 9.046, 19.013], [10.38, 3.326, 13.674], [3.042, 5.539, 20.912], [7.834, 3.586, 15.974]]}, "structure_after_r2SCAN": {"cell_angstrom": [10.5, 10.5, 30.0], "elements": "O O Si O O O O Si Si O O Si O O O Si O O Si Si Si O O Si O O O Si O O Si Si O O O O O Si Si O O O Si Si O O Si O O Si O O O O O O O O O Si O Si Si O O O O Si Si O O Si Hf O O O Hf Hf O O O Hf O Hf O Hf Hf O O Hf Hf O O O O Hf O O O O Hf Hf O Hf Hf O O O O O O O O O Hf Hf Hf Hf O O O O O Hf O O Hf O O O O Hf O O O Hf Hf O O O Hf O O O O O O V O Zr O O Zr V O O O O O O O O Zr O O O Zr V O V", "tags": "10001011101011000110110111110011001110110101000100010101111001010000100011221212111121222222212221121212211211221112122212211111111212221122122111111111111111111111111111", "positions_angstrom": [[10.396, 3.422, 10.318], [0.514, 7.755, 8.251], [7.578, 5.099, 6.29], [5.448, 2.96, 7.644], [10.562, 8.939, 13.264], [6.96, 9.418, 6.073], [1.863, 7.702, 14.636], [9.466, 4.656, 10.906], [2.747, 0.47, 9.725], [1.35, 4.02, 5.706], [2.832, 9.535, 13.174], [0.034, 3.964, 6.69], [1.331, 1.153, 10.154], [5.509, 10.267, 12.663], [3.249, 5.728, 5.936], [6.077, 6.374, 8.544], [7.47, 6.648, 5.716], [9.886, 5.98, 10.042], [0.995, 2.451, 11.049], [3.808, 7.034, 6.7], [6.476, 3.551, 10.577], [7.849, 4.44, 10.94], [5.039, 7.69, 5.871], [9.121, 8.948, 14.093], [3.506, 5.257, 11.827], [0.229, 2.098, 12.482], [7.284, 2.424, 9.74], [5.698, 7.159, 11.333], [6.71, 7.757, 7.977], [0.316, 5.029, 7.881], [7.822, 0.922, 9.453], [3.912, 10.569, 12.519], [4.504, 6.445, 8.074], [2.979, 3.756, 7.777], [8.004, 9.672, 13.167], [3.603, 10.446, 10.95], [9.954, 4.715, 12.507], [4.164, 3.02, 8.601], [2.265, 8.012, 16.142], [9.326, 9.848, 15.425], [4.05, 3.232, 5.453], [1.999, 6.18, 9.726], [5.555, 2.891, 6.038], [1.611, 8.452, 13.233], [9.461, 0.794, 8.884], [3.743, 1.508, 9.009], [9.966, 0.881, 7.354], [7.673, 0.233, 10.889], [0.534, 10.145, 7.042], [2.902, 4.169, 6.186], [2.411, 9.718, 8.781], [6.175, 6.179, 10.12], [6.595, 4.036, 5.526], [5.702, 3.296, 12.02], [0.008, 2.388, 7.078], [8.515, 7.467, 14.409], [6.606, 8.468, 11.17], [4.138, 7.502, 10.975], [1.763, 7.362, 12.037], [0.559, 6.25, 8.892], [9.084, 4.483, 6.124], [6.929, 9.812, 11.996], [1.488, 8.949, 7.696], [4.973, 3.803, 9.814], [8.576, 0.774, 6.544], [6.12, 1.372, 5.863], [6.996, 5.216, 7.825], [7.029, 0.372, 6.799], [2.811, 6.562, 11.1], [2.605, 8.134, 6.81], [6.599, 0.377, 8.423], [6.583, 7.89, 6.352], [1.599, 2.356, 18.434], [3.345, 7.623, 18.884], [6.706, 5.798, 24.331], [1.787, 0.55, 22.525], [4.626, 4.064, 20.098], [2.898, 9.296, 22.807], [7.312, 2.516, 16.76], [9.564, 4.048, 22.326], [5.832, 5.745, 20.503], [4.38, 6.53, 17.224], [8.41, 9.298, 20.643], [9.954, 4.031, 20.256], [4.264, 2.3, 24.295], [1.902, 9.207, 19.115], [0.312, 0.546, 23.912], [4.317, 0.55, 22.331], [9.513, 2.299, 24.286], [2.901, 2.299, 22.816], [8.148, 5.797, 22.803], [9.511, 5.802, 24.282], [6.708, 9.292, 24.332], [3.224, 2.305, 20.125], [1.455, 2.298, 24.339], [5.563, 0.544, 23.916], [4.315, 4.046, 22.332], [6.272, 9.363, 16.882], [1.38, 9.122, 16.895], [7.034, 4.045, 22.524], [4.729, 7.461, 20.313], [5.562, 7.544, 23.909], [0.445, 2.252, 20.289], [5.562, 4.045, 23.917], [8.15, 2.296, 22.809], [8.454, 5.81, 20.66], [5.737, 9.244, 20.16], [1.785, 4.048, 22.526], [5.753, 2.272, 20.414], [0.443, 9.317, 20.562], [9.562, 7.546, 22.32], [7.034, 0.546, 22.522], [6.096, 4.033, 18.649], [0.937, 4.204, 18.708], [0.206, 0.309, 16.464], [0.31, 4.047, 23.915], [9.814, 0.536, 20.219], [2.898, 5.799, 22.809], [1.454, 5.8, 24.333], [9.566, 0.551, 22.324], [7.025, 4.114, 14.435], [4.312, 7.545, 22.325], [6.707, 2.294, 24.335], [7.217, 2.307, 18.927], [8.424, 2.204, 20.644], [0.817, 0.362, 18.613], [4.527, 0.613, 20.107], [5.825, 0.695, 18.441], [3.191, 9.435, 20.712], [0.455, 5.816, 20.57], [3.515, 10.442, 18.344], [0.309, 7.547, 23.907], [2.438, 3.09, 11.383], [1.781, 7.548, 22.515], [4.264, 9.295, 24.282], [8.148, 9.296, 22.801], [7.333, 5.67, 18.976], [1.517, 0.832, 15.114], [7.032, 7.546, 22.514], [1.456, 9.294, 24.332], [9.788, 7.559, 20.251], [9.514, 9.298, 24.277], [4.263, 5.8, 24.287], [1.433, 3.652, 14.355], [6.017, 6.496, 12.756], [3.934, 3.844, 13.955], [2.958, 2.591, 16.986], [4.785, 10.165, 17.0], [3.836, 8.526, 16.394], [2.943, 2.148, 15.102], [9.392, 3.071, 14.852], [7.945, 5.25, 16.512], [6.961, 6.177, 14.477], [3.942, 3.619, 12.341], [8.399, 7.543, 18.705], [3.755, 4.98, 18.408], [4.525, 0.702, 15.751], [5.434, 6.305, 15.622], [0.731, 7.557, 18.814], [10.61, 2.154, 17.116], [8.479, 0.442, 18.622], [5.866, 7.155, 18.446], [1.914, 5.913, 19.058], [8.593, 3.998, 18.803], [3.648, 1.551, 13.113], [2.321, 6.536, 16.838], [7.249, 9.274, 18.801], [10.496, 3.416, 13.608], [3.212, 5.757, 20.717], [7.953, 3.706, 15.798]]}, "run_times": ["melt and quench of 2 cells with the learned potential PET-MAD, 64 runs (170 atoms): 2,926 to 6,431 s each on 4 vCPUs (AMD EPYC, Intel Xeon).", "r²SCAN relaxation, 128 runs (170 atoms): 110 to 1,240 s each on 16 vCPUs (AMD EPYC, Intel Xeon).", "HSE06 single point, 3 runs (170 atoms): 637 to 2,384 s each on 16 vCPUs (AMD EPYC, Intel Xeon)."]}